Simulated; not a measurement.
{"material": "amorphous La₀.₈Sc₀.₂O₁.₅ on 4H-SiC", "family": "amorphous insulators on GaN and silicon carbide", "design": {"channel": "4H-SiC", "host": "La", "guest": "Sc", "share": 0.2, "nitrogen": 0}, "what": "one periodic stack of amorphous La₀.₈Sc₀.₂O₁.₅ and 4H-SiC(0001), with two interfaces", "formula": "La27Sc7C120H24O63Si120", "method": "Quenched from the melt with the learned potential PET-MAD, and partly relaxed in r²SCAN with the channel's inner planes held. The barriers use this stack's line-up, HSE06 edges for the channel, and dielectric-dependent PBE0 edges for the vibrating glass. The channel is two mirrored halves, whose backs are capped with hydrogen and face each other across a gap.", "check_against_measurements": {"summary": "Barriers for holes were compared with 18 photoemission values from three groups, mostly of simple oxides on GaN. A change of insulator within one group's values was 0.63 eV off, against 1.03 eV for predicting no change, but among the metal oxides alone it was hardly better than predicting no change. Barriers for electrons failed the same check (1.6 eV off, no better than no change), and oxynitrides, the interface's own dipole and the other properties are unchecked.", "properties": {"barrier for holes": {"bar": "missed, with an error in a change of 0.63 eV, where 0.5 was allowed and predicting no change gives 1.03", "least_change_taken_as_resolved": "0.65 eV"}}, "failed": {"barrier for electrons": "an error in a change of 1.63 eV, against a bar of 0.50 and 1.60 for predicting no change"}}, "caveats": ["The hybrid's gaps of these glasses can miss those of real films by about 2 eV either way. Silica's is 9.9 eV against a measured 8.9 (Afanas'ev and Stesmans, 2000), and MgO's barriers on GaN are 2.3 eV for holes and 0.1 for electrons, against a measured 1.2 and 2.8 (Supardan and colleagues, 2019)."], "caution": "Some of these results are doubtful; see the notes after them.", "quench_ps": 13.8, "barriers_ev": {"electrons": 0.098, "holes": 2.091}, "r2scan_gap_at_one_k_point_ev": 0.815, "largest_force_left_ev_angstrom": 0.521, "structure_from_learned_potential": {"lattice_angstrom": [[9.228, 5.328, 0.0], [-9.228, 5.328, 0.0], [0.0, 0.0, 46.078]], "sites_fractional": [["Si", 0.9985, 0.497, 0.5958], ["Si", 0.1684, 0.839, 0.596], ["Si", 0.0018, 0.0024, 0.5905], ["Si", 0.1638, 0.3319, 0.5944], ["Si", 0.3315, 0.6669, 0.5957], ["Si", 0.336, 0.1706, 0.5937], ["Si", 0.4984, 0.4998, 0.596], ["Si", 0.6746, 0.8352, 0.593], ["Si", 0.5018, 0.0004, 0.5964], ["Si", 0.6668, 0.3336, 0.5966], ["Si", 0.8348, 0.666, 0.5944], ["Si", 0.8341, 0.1653, 0.5957], ["C", 0.1654, 0.6686, 0.5822], ["C", 0.3355, 0.0016, 0.5815], ["C", 0.1688, 0.1688, 0.5799], ["C", 0.3323, 0.5003, 0.5817], ["C", 0.502, 0.8332, 0.5818], ["C", 0.5023, 0.3364, 0.581], ["C", 0.6667, 0.6641, 0.581], ["C", 0.8358, 0.0029, 0.5793], ["C", 0.6672, 0.1666, 0.5821], ["C", 0.8339, 0.4991, 0.5815], ["C", 0.0011, 0.8334, 0.5806], ["C", 0.9989, 0.3326, 0.5809], ["Si", 0.1662, 0.667, 0.5408], ["Si", 0.334, 0.0, 0.5405], ["Si", 0.1669, 0.1671, 0.5394], ["Si", 0.3333, 0.5003, 0.5405], ["Si", 0.5, 0.8334, 0.5406], ["Si", 0.5009, 0.3343, 0.5404], ["Si", 0.6661, 0.6653, 0.5402], ["Si", 0.8338, 0.0009, 0.5392], ["Si", 0.6666, 0.1667, 0.5409], ["Si", 0.8332, 0.4994, 0.5406], ["Si", 0.0003, 0.8332, 0.5397], ["Si", 0.9994, 0.3333, 0.5403], ["C", 0.1667, 0.5, 0.5266], ["C", 0.3333, 0.8333, 0.5266], ["C", 0.1667, 1.0, 0.5266], ["C", 0.3333, 0.3333, 0.5266], ["C", 0.5, 0.6667, 0.5266], ["C", 0.5, 0.1667, 0.5266], ["C", 0.6667, 0.5, 0.5266], ["C", 0.8333, 0.8333, 0.5266], ["C", 0.6667, 1.0, 0.5266], ["C", 0.8333, 0.3333, 0.5266], ["C", 0.0, 0.6667, 0.5266], ["C", 0.0, 0.1667, 0.5266], ["Si", 0.1667, 0.5, 0.4855], ["Si", 0.3333, 0.8333, 0.4855], ["Si", 0.1667, 1.0, 0.4855], ["Si", 0.3333, 0.3333, 0.4855], ["Si", 0.5, 0.6667, 0.4855], ["Si", 0.5, 0.1667, 0.4855], ["Si", 0.6667, 0.5, 0.4855], ["Si", 0.8333, 0.8333, 0.4855], ["Si", 0.6667, 1.0, 0.4855], ["Si", 0.8333, 0.3333, 0.4855], ["Si", 0.0, 0.6667, 0.4855], ["Si", 0.0, 0.1667, 0.4855], ["C", 0.1667, 0.6667, 0.4718], ["C", 0.3333, 0.0, 0.4718], ["C", 0.1667, 0.1667, 0.4718], ["C", 0.3333, 0.5, 0.4718], ["C", 0.5, 0.8333, 0.4718], ["C", 0.5, 0.3333, 0.4718], ["C", 0.6667, 0.6667, 0.4718], ["C", 0.8333, 0.0, 0.4718], ["C", 0.6667, 0.1667, 0.4718], ["C", 0.8333, 0.5, 0.4718], ["C", 0.0, 0.8333, 0.4718], ["C", 0.0, 0.3333, 0.4718], ["Si", 0.1667, 0.6667, 0.4308], ["Si", 0.3333, 0.0, 0.4308], ["Si", 0.1667, 0.1667, 0.4308], ["Si", 0.3333, 0.5, 0.4308], ["Si", 0.5, 0.8333, 0.4308], ["Si", 0.5, 0.3333, 0.4308], ["Si", 0.6667, 0.6667, 0.4308], ["Si", 0.8333, 0.0, 0.4308], ["Si", 0.6667, 0.1667, 0.4308], ["Si", 0.8333, 0.5, 0.4308], ["Si", 0.0, 0.8333, 0.4308], ["Si", 0.0, 0.3333, 0.4308], ["C", 1.0, 0.5, 0.4173], ["C", 0.1667, 0.8333, 0.4173], ["C", 0.0, 0.0, 0.4173], ["C", 0.1667, 0.3333, 0.4173], ["C", 0.3333, 0.6667, 0.4173], ["C", 0.3333, 0.1667, 0.4173], ["C", 0.5, 0.5, 0.4173], ["C", 0.6667, 0.8333, 0.4173], ["C", 0.5, 1.0, 0.4173], ["C", 0.6667, 0.3333, 0.4173], ["C", 0.8333, 0.6667, 0.4173], ["C", 0.8333, 0.1667, 0.4173], ["Si", 1.0, 0.5, 0.3762], ["Si", 0.1667, 0.8333, 0.3762], ["Si", 0.0, 0.0, 0.3762], ["Si", 0.1667, 0.3333, 0.3762], ["Si", 0.3333, 0.6667, 0.3762], ["Si", 0.3333, 0.1667, 0.3762], ["Si", 0.5, 0.5, 0.3762], ["Si", 0.6667, 0.8333, 0.3762], ["Si", 0.5, 1.0, 0.3762], ["Si", 0.6667, 0.3333, 0.3762], ["Si", 0.8333, 0.6667, 0.3762], ["Si", 0.8333, 0.1667, 0.3762], ["C", 0.1667, 0.6667, 0.3625], ["C", 0.3333, 0.0, 0.3625], ["C", 0.1667, 0.1667, 0.3625], ["C", 0.3333, 0.5, 0.3625], ["C", 0.5, 0.8333, 0.3625], ["C", 0.5, 0.3333, 0.3625], ["C", 0.6667, 0.6667, 0.3625], ["C", 0.8333, 0.0, 0.3625], ["C", 0.6667, 0.1667, 0.3625], ["C", 0.8333, 0.5, 0.3625], ["C", 0.0, 0.8333, 0.3625], ["C", 0.0, 0.3333, 0.3625], ["H", 0.1667, 0.6667, 0.3393], ["H", 0.3333, 0.0, 0.3393], ["H", 0.1667, 0.1667, 0.3393], ["H", 0.3333, 0.5, 0.3393], ["H", 0.5, 0.8333, 0.3393], ["H", 0.5, 0.3333, 0.3393], ["H", 0.6667, 0.6667, 0.3393], ["H", 0.8333, 0.0, 0.3393], ["H", 0.6667, 0.1667, 0.3393], ["H", 0.8333, 0.5, 0.3393], ["H", 0.0, 0.8333, 0.3393], ["H", 0.0, 0.3333, 0.3393], ["Si", 0.9964, 0.5038, 0.9998], ["Si", 0.1725, 0.836, 0.0], ["Si", 0.0032, 0.0037, 0.9995], ["Si", 0.1716, 0.3361, 0.0002], ["Si", 0.3303, 0.6627, 0.9981], ["Si", 0.3353, 0.1687, 0.9992], ["Si", 0.508, 0.4978, 0.9999], ["Si", 0.6677, 0.836, 0.9976], ["Si", 0.5042, 0.9992, 0.9997], ["Si", 0.6626, 0.3237, 1.0], ["Si", 0.8354, 0.6721, 0.0009], ["Si", 0.8413, 0.1734, 0.0001], ["C", 0.1671, 0.6674, 0.013], ["C", 0.3377, 0.0027, 0.0129], ["C", 0.1689, 0.1681, 0.0134], ["C", 0.339, 0.5012, 0.0128], ["C", 0.499, 0.8304, 0.0123], ["C", 0.5002, 0.33, 0.014], ["C", 0.6686, 0.6708, 0.0133], ["C", 0.8353, 0.0014, 0.0124], ["C", 0.6702, 0.1636, 0.0141], ["C", 0.8285, 0.4992, 0.0133], ["C", 0.0051, 0.8371, 0.0133], ["C", 0.0056, 0.3399, 0.0135], ["Si", 0.167, 0.6668, 0.0544], ["Si", 0.3343, 0.0007, 0.0544], ["Si", 0.1671, 0.1669, 0.0546], ["Si", 0.3345, 0.5005, 0.0542], ["Si", 0.4999, 0.8325, 0.0539], ["Si", 0.4998, 0.3326, 0.0547], ["Si", 0.6666, 0.6677, 0.0544], ["Si", 0.8332, 0.9998, 0.0541], ["Si", 0.6672, 0.1659, 0.0548], ["Si", 0.8321, 0.4996, 0.0545], ["Si", 0.0011, 0.8342, 0.0546], ["Si", 0.001, 0.3347, 0.0546], ["C", 0.1667, 0.5, 0.0682], ["C", 0.3333, 0.8333, 0.0682], ["C", 0.1667, 1.0, 0.0682], ["C", 0.3333, 0.3333, 0.0682], ["C", 0.5, 0.6667, 0.0682], ["C", 0.5, 0.1667, 0.0682], ["C", 0.6667, 0.5, 0.0682], ["C", 0.8333, 0.8333, 0.0682], ["C", 0.6667, 1.0, 0.0682], ["C", 0.8333, 0.3333, 0.0682], ["C", 0.0, 0.6667, 0.0682], ["C", 0.0, 0.1667, 0.0682], ["Si", 0.1667, 0.5, 0.1093], ["Si", 0.3333, 0.8333, 0.1093], ["Si", 0.1667, 1.0, 0.1093], ["Si", 0.3333, 0.3333, 0.1093], ["Si", 0.5, 0.6667, 0.1093], ["Si", 0.5, 0.1667, 0.1093], ["Si", 0.6667, 0.5, 0.1093], ["Si", 0.8333, 0.8333, 0.1093], ["Si", 0.6667, 1.0, 0.1093], ["Si", 0.8333, 0.3333, 0.1093], ["Si", 0.0, 0.6667, 0.1093], ["Si", 0.0, 0.1667, 0.1093], ["C", 0.1667, 0.6667, 0.123], ["C", 0.3333, 0.0, 0.123], ["C", 0.1667, 0.1667, 0.123], ["C", 0.3333, 0.5, 0.123], ["C", 0.5, 0.8333, 0.123], ["C", 0.5, 0.3333, 0.123], ["C", 0.6667, 0.6667, 0.123], ["C", 0.8333, 0.0, 0.123], ["C", 0.6667, 0.1667, 0.123], ["C", 0.8333, 0.5, 0.123], ["C", 0.0, 0.8333, 0.123], ["C", 0.0, 0.3333, 0.123], ["Si", 0.1667, 0.6667, 0.1639], ["Si", 0.3333, 0.0, 0.1639], ["Si", 0.1667, 0.1667, 0.1639], ["Si", 0.3333, 0.5, 0.1639], ["Si", 0.5, 0.8333, 0.1639], ["Si", 0.5, 0.3333, 0.1639], ["Si", 0.6667, 0.6667, 0.1639], ["Si", 0.8333, 0.0, 0.1639], ["Si", 0.6667, 0.1667, 0.1639], ["Si", 0.8333, 0.5, 0.1639], ["Si", 0.0, 0.8333, 0.1639], ["Si", 0.0, 0.3333, 0.1639], ["C", 1.0, 0.5, 0.1775], ["C", 0.1667, 0.8333, 0.1775], ["C", 0.0, 0.0, 0.1775], ["C", 0.1667, 0.3333, 0.1775], ["C", 0.3333, 0.6667, 0.1775], ["C", 0.3333, 0.1667, 0.1775], ["C", 0.5, 0.5, 0.1775], ["C", 0.6667, 0.8333, 0.1775], ["C", 0.5, 1.0, 0.1775], ["C", 0.6667, 0.3333, 0.1775], ["C", 0.8333, 0.6667, 0.1775], ["C", 0.8333, 0.1667, 0.1775], ["Si", 1.0, 0.5, 0.2186], ["Si", 0.1667, 0.8333, 0.2186], ["Si", 0.0, 0.0, 0.2186], ["Si", 0.1667, 0.3333, 0.2186], ["Si", 0.3333, 0.6667, 0.2186], ["Si", 0.3333, 0.1667, 0.2186], ["Si", 0.5, 0.5, 0.2186], ["Si", 0.6667, 0.8333, 0.2186], ["Si", 0.5, 1.0, 0.2186], ["Si", 0.6667, 0.3333, 0.2186], ["Si", 0.8333, 0.6667, 0.2186], ["Si", 0.8333, 0.1667, 0.2186], ["C", 0.1667, 0.6667, 0.2323], ["C", 0.3333, 0.0, 0.2323], ["C", 0.1667, 0.1667, 0.2323], ["C", 0.3333, 0.5, 0.2323], ["C", 0.5, 0.8333, 0.2323], ["C", 0.5, 0.3333, 0.2323], ["C", 0.6667, 0.6667, 0.2323], ["C", 0.8333, 0.0, 0.2323], ["C", 0.6667, 0.1667, 0.2323], ["C", 0.8333, 0.5, 0.2323], ["C", 0.0, 0.8333, 0.2323], ["C", 0.0, 0.3333, 0.2323], ["H", 0.1667, 0.6667, 0.2555], ["H", 0.3333, 0.0, 0.2555], ["H", 0.1667, 0.1667, 0.2555], ["H", 0.3333, 0.5, 0.2555], ["H", 0.5, 0.8333, 0.2555], ["H", 0.5, 0.3333, 0.2555], ["H", 0.6667, 0.6667, 0.2555], ["H", 0.8333, 0.0, 0.2555], ["H", 0.6667, 0.1667, 0.2555], ["H", 0.8333, 0.5, 0.2555], ["H", 0.0, 0.8333, 0.2555], ["H", 0.0, 0.3333, 0.2555], ["La", 0.7122, 0.0698, 0.9299], ["La", 0.1304, 0.6638, 0.6649], ["O", 0.9484, 0.6206, 0.7831], ["O", 0.1594, 0.1079, 0.6751], ["O", 0.8215, 0.3179, 0.907], ["O", 0.0105, 0.7702, 0.689], ["O", 0.8449, 0.6756, 0.6296], ["La", 0.9558, 0.8299, 0.8017], ["O", 0.0128, 0.0089, 0.9635], ["O", 0.3656, 0.6668, 0.8325], ["O", 0.3146, 0.6442, 0.9625], ["O", 0.1708, 0.0102, 0.915], ["O", 0.7048, 0.5476, 0.7172], ["O", 0.9192, 0.8407, 0.7499], ["O", 0.4646, 0.3149, 0.6833], ["O", 0.665, 0.3396, 0.6314], ["O", 0.9015, 0.1859, 0.7841], ["O", 0.5994, 0.2263, 0.838], ["La", 0.7862, 0.1665, 0.7432], ["La", 0.0711, 0.0898, 0.8687], ["O", 0.7212, 0.9871, 0.8663], ["La", 0.4587, 0.5454, 0.8006], ["La", 0.8922, 0.2996, 0.8615], ["O", 0.5042, 0.9973, 0.9637], ["O", 0.909, 0.1041, 0.7073], ["La", 0.3695, 0.0667, 0.6669], ["O", 0.9813, 0.5111, 0.9646], ["La", 0.0674, 0.4211, 0.9313], ["O", 0.2399, 0.4314, 0.6839], ["O", 0.466, 0.4706, 0.8495], ["O", 0.7103, 0.6563, 0.8119], ["O", 0.4834, 0.3406, 0.7886], ["O", 0.2949, 0.1351, 0.8572], ["La", 0.1639, 0.6364, 0.8018], ["La", 0.4895, 0.908, 0.8631], ["O", 0.937, 0.5143, 0.8389], ["O", 0.3556, 0.8408, 0.6879], ["O", 0.1091, 0.3058, 0.841], ["La", 0.3565, 0.1095, 0.8132], ["La", 0.6894, 0.7648, 0.7303], ["O", 0.3298, 0.1655, 0.9627], ["O", 0.3341, 0.1824, 0.6285], ["La", 0.7295, 0.4252, 0.8044], ["O", 0.7032, 0.762, 0.6816], ["La", 0.9834, 0.2848, 0.6682], ["Sc", 0.0184, 0.8402, 0.9417], ["Sc", 0.2974, 0.5008, 0.867], ["O", 0.9406, 0.8367, 0.8549], ["La", 0.1004, 0.0539, 0.725], ["La", 0.6807, 0.5107, 0.665], ["La", 0.4875, 0.6297, 0.9348], ["O", 0.9979, 0.1718, 0.9098], ["La", 0.9335, 0.6098, 0.7331], ["O", 0.9627, 0.6888, 0.9113], ["La", 0.5009, 0.3407, 0.7367], ["O", 0.1997, 0.2603, 0.749], ["O", 0.474, 0.0352, 0.9039], ["O", 0.2268, 0.7106, 0.7497], ["O", 0.7038, 0.8459, 0.6275], ["O", 0.997, 0.4646, 0.7032], ["Sc", 0.1635, 0.179, 0.9366], ["O", 0.2146, 0.4646, 0.7846], ["Sc", 0.3554, 0.0148, 0.94], ["O", 0.476, 0.5644, 0.7467], ["O", 0.3278, 0.6715, 0.6311], ["O", 0.1575, 0.3187, 0.6294], ["La", 0.9383, 0.8947, 0.6571], ["O", 0.531, 0.4919, 0.9648], ["O", 0.1766, 0.3323, 0.9644], ["O", 0.2142, 0.8536, 0.8242], ["O", 0.5832, 0.931, 0.7359], ["O", 0.1239, 0.0787, 0.8041], ["O", 0.4908, 0.4974, 0.6319], ["O", 0.998, 0.4866, 0.6311], ["O", 0.4968, 0.9934, 0.6318], ["O", 0.6495, 0.2968, 0.9652], ["La", 0.2346, 0.4855, 0.7324], ["La", 0.4785, 0.3074, 0.8822], ["O", 0.4691, 0.7039, 0.8871], ["O", 0.3523, 0.0625, 0.7263], ["O", 0.1266, 0.5199, 0.8831], ["La", 0.072, 0.7131, 0.87], ["La", 0.5315, 0.8115, 0.6594], ["La", 0.684, 0.7097, 0.864], ["O", 0.8591, 0.192, 0.9649], ["O", 0.1832, 0.8461, 0.9634], ["O", 0.6373, 0.5495, 0.9005], ["O", 0.7185, 0.3394, 0.7547], ["La", 0.7606, 0.4863, 0.9359], ["O", 0.6625, 0.841, 0.9615], ["O", 0.1638, 0.8533, 0.6315], ["O", 0.2963, 0.3581, 0.9019], ["Sc", 0.0998, 0.2505, 0.7951], ["Sc", 0.3096, 0.3284, 0.658], ["Sc", 0.3797, 0.8899, 0.7302], ["O", 0.84, 0.1533, 0.6304], ["O", 0.8456, 0.6919, 0.9653]]}, "structure_after_r2scan": {"lattice_angstrom": [[9.228, 5.328, 0.0], [-9.228, 5.328, 0.0], [0.0, 0.0, 46.078]], "sites_fractional": [["Si", 0.9971, 0.4951, 0.596], ["Si", 0.1696, 0.8386, 0.5959], ["Si", 0.0009, 0.0015, 0.585], ["Si", 0.163, 0.3317, 0.5946], ["Si", 0.3292, 0.6644, 0.596], ["Si", 0.3366, 0.1685, 0.5936], ["Si", 0.4962, 0.4972, 0.5963], ["Si", 0.6722, 0.8321, 0.5936], ["Si", 0.5018, 0.9995, 0.5965], ["Si", 0.6661, 0.3321, 0.5967], ["Si", 0.8326, 0.6637, 0.5952], ["Si", 0.8338, 0.1648, 0.5957], ["C", 0.1641, 0.6674, 0.5824], ["C", 0.3357, 0.0006, 0.5814], ["C", 0.1685, 0.1679, 0.5801], ["C", 0.3312, 0.4988, 0.5819], ["C", 0.501, 0.8316, 0.5823], ["C", 0.5014, 0.3349, 0.5812], ["C", 0.6656, 0.6625, 0.5815], ["C", 0.8339, 0.0006, 0.5795], ["C", 0.6672, 0.1656, 0.5823], ["C", 0.8334, 0.4986, 0.5818], ["C", 0.0, 0.8328, 0.5813], ["C", 0.9985, 0.3314, 0.5811], ["Si", 0.1664, 0.6668, 0.5409], ["Si", 0.3347, 0.9999, 0.5405], ["Si", 0.1676, 0.1678, 0.5388], ["Si", 0.333, 0.5002, 0.5407], ["Si", 0.4996, 0.8326, 0.5408], ["Si", 0.5011, 0.334, 0.5405], ["Si", 0.6653, 0.6643, 0.5405], ["Si", 0.8327, 0.0005, 0.5387], ["Si", 0.6667, 0.1669, 0.541], ["Si", 0.8326, 0.499, 0.5408], ["Si", 0.9999, 0.8322, 0.5392], ["Si", 0.9994, 0.3336, 0.5404], ["C", 0.1667, 0.5, 0.5266], ["C", 0.3333, 0.8333, 0.5266], ["C", 0.1667, 1.0, 0.5266], ["C", 0.3333, 0.3333, 0.5266], ["C", 0.5, 0.6667, 0.5266], ["C", 0.5, 0.1667, 0.5266], ["C", 0.6667, 0.5, 0.5266], ["C", 0.8333, 0.8333, 0.5266], ["C", 0.6667, 1.0, 0.5266], ["C", 0.8333, 0.3333, 0.5266], ["C", 0.0, 0.6667, 0.5266], ["C", 0.0, 0.1667, 0.5266], ["Si", 0.1667, 0.5, 0.4855], ["Si", 0.3333, 0.8333, 0.4855], ["Si", 0.1667, 1.0, 0.4855], ["Si", 0.3333, 0.3333, 0.4855], ["Si", 0.5, 0.6667, 0.4855], ["Si", 0.5, 0.1667, 0.4855], ["Si", 0.6667, 0.5, 0.4855], ["Si", 0.8333, 0.8333, 0.4855], ["Si", 0.6667, 1.0, 0.4855], ["Si", 0.8333, 0.3333, 0.4855], ["Si", 0.0, 0.6667, 0.4855], ["Si", 0.0, 0.1667, 0.4855], ["C", 0.1667, 0.6667, 0.4718], ["C", 0.3333, 0.0, 0.4718], ["C", 0.1667, 0.1667, 0.4718], ["C", 0.3333, 0.5, 0.4718], ["C", 0.5, 0.8333, 0.4718], ["C", 0.5, 0.3333, 0.4718], ["C", 0.6667, 0.6667, 0.4718], ["C", 0.8333, 0.0, 0.4718], ["C", 0.6667, 0.1667, 0.4718], ["C", 0.8333, 0.5, 0.4718], ["C", 0.0, 0.8333, 0.4718], ["C", 0.0, 0.3333, 0.4718], ["Si", 0.1667, 0.6667, 0.4308], ["Si", 0.3333, 0.0, 0.4308], ["Si", 0.1667, 0.1667, 0.4308], ["Si", 0.3333, 0.5, 0.4308], ["Si", 0.5, 0.8333, 0.4308], ["Si", 0.5, 0.3333, 0.4308], ["Si", 0.6667, 0.6667, 0.4308], ["Si", 0.8333, 0.0, 0.4308], ["Si", 0.6667, 0.1667, 0.4308], ["Si", 0.8333, 0.5, 0.4308], ["Si", 0.0, 0.8333, 0.4308], ["Si", 0.0, 0.3333, 0.4308], ["C", 1.0, 0.5, 0.4173], ["C", 0.1667, 0.8333, 0.4173], ["C", 0.0, 0.0, 0.4173], ["C", 0.1667, 0.3333, 0.4173], ["C", 0.3333, 0.6667, 0.4173], ["C", 0.3333, 0.1667, 0.4173], ["C", 0.5, 0.5, 0.4173], ["C", 0.6667, 0.8333, 0.4173], ["C", 0.5, 1.0, 0.4173], ["C", 0.6667, 0.3333, 0.4173], ["C", 0.8333, 0.6667, 0.4173], ["C", 0.8333, 0.1667, 0.4173], ["Si", 1.0, 0.5, 0.3762], ["Si", 0.1667, 0.8333, 0.3762], ["Si", 0.0, 0.0, 0.3762], ["Si", 0.1667, 0.3333, 0.3762], ["Si", 0.3333, 0.6667, 0.3762], ["Si", 0.3333, 0.1667, 0.3762], ["Si", 0.5, 0.5, 0.3762], ["Si", 0.6667, 0.8333, 0.3762], ["Si", 0.5, 1.0, 0.3762], ["Si", 0.6667, 0.3333, 0.3762], ["Si", 0.8333, 0.6667, 0.3762], ["Si", 0.8333, 0.1667, 0.3762], ["C", 0.1667, 0.6667, 0.3625], ["C", 0.3333, 0.0, 0.3625], ["C", 0.1667, 0.1667, 0.3625], ["C", 0.3333, 0.5, 0.3625], ["C", 0.5, 0.8333, 0.3625], ["C", 0.5, 0.3333, 0.3625], ["C", 0.6667, 0.6667, 0.3625], ["C", 0.8333, 0.0, 0.3625], ["C", 0.6667, 0.1667, 0.3625], ["C", 0.8333, 0.5, 0.3625], ["C", 0.0, 0.8333, 0.3625], ["C", 0.0, 0.3333, 0.3625], ["H", 0.1667, 0.6667, 0.3393], ["H", 0.3333, 0.0, 0.3393], ["H", 0.1667, 0.1667, 0.3393], ["H", 0.3333, 0.5, 0.3393], ["H", 0.5, 0.8333, 0.3393], ["H", 0.5, 0.3333, 0.3393], ["H", 0.6667, 0.6667, 0.3393], ["H", 0.8333, 0.0, 0.3393], ["H", 0.6667, 0.1667, 0.3393], ["H", 0.8333, 0.5, 0.3393], ["H", 0.0, 0.8333, 0.3393], ["H", 0.0, 0.3333, 0.3393], ["Si", 0.9949, 0.503, 0.0005], ["Si", 0.1709, 0.8358, 0.0006], ["Si", 0.0012, 0.0029, 0.0], ["Si", 0.1695, 0.3359, 0.0008], ["Si", 0.3289, 0.6627, 0.9986], ["Si", 0.334, 0.1694, 0.9999], ["Si", 0.5069, 0.4983, 0.0002], ["Si", 0.6656, 0.8353, 0.9977], ["Si", 0.5019, 0.9991, 0.0002], ["Si", 0.6619, 0.3245, 0.0004], ["Si", 0.8344, 0.6717, 0.0011], ["Si", 0.8395, 0.1724, 0.0003], ["C", 0.1658, 0.6673, 0.0133], ["C", 0.3361, 0.0029, 0.0134], ["C", 0.1673, 0.1679, 0.0137], ["C", 0.3377, 0.5009, 0.0131], ["C", 0.4976, 0.8306, 0.0126], ["C", 0.4995, 0.3307, 0.0143], ["C", 0.6679, 0.6708, 0.0134], ["C", 0.8336, 0.0007, 0.0126], ["C", 0.6689, 0.1637, 0.0142], ["C", 0.8278, 0.4994, 0.0137], ["C", 0.0038, 0.8368, 0.0137], ["C", 0.0037, 0.3391, 0.0139], ["Si", 0.1667, 0.6668, 0.0544], ["Si", 0.334, 0.0007, 0.0546], ["Si", 0.1668, 0.1668, 0.0546], ["Si", 0.3344, 0.5004, 0.0542], ["Si", 0.4996, 0.8324, 0.054], ["Si", 0.4995, 0.3326, 0.0548], ["Si", 0.6665, 0.6677, 0.0544], ["Si", 0.8328, 0.9996, 0.0541], ["Si", 0.667, 0.1658, 0.0547], ["Si", 0.8317, 0.4996, 0.0546], ["Si", 0.0008, 0.8341, 0.0547], ["Si", 0.0007, 0.3345, 0.0547], ["C", 0.1667, 0.5, 0.0682], ["C", 0.3333, 0.8333, 0.0682], ["C", 0.1667, 1.0, 0.0682], ["C", 0.3333, 0.3333, 0.0682], ["C", 0.5, 0.6667, 0.0682], ["C", 0.5, 0.1667, 0.0682], ["C", 0.6667, 0.5, 0.0682], ["C", 0.8333, 0.8333, 0.0682], ["C", 0.6667, 1.0, 0.0682], ["C", 0.8333, 0.3333, 0.0682], ["C", 0.0, 0.6667, 0.0682], ["C", 0.0, 0.1667, 0.0682], ["Si", 0.1667, 0.5, 0.1093], ["Si", 0.3333, 0.8333, 0.1093], ["Si", 0.1667, 1.0, 0.1093], ["Si", 0.3333, 0.3333, 0.1093], ["Si", 0.5, 0.6667, 0.1093], ["Si", 0.5, 0.1667, 0.1093], ["Si", 0.6667, 0.5, 0.1093], ["Si", 0.8333, 0.8333, 0.1093], ["Si", 0.6667, 1.0, 0.1093], ["Si", 0.8333, 0.3333, 0.1093], ["Si", 0.0, 0.6667, 0.1093], ["Si", 0.0, 0.1667, 0.1093], ["C", 0.1667, 0.6667, 0.123], ["C", 0.3333, 0.0, 0.123], ["C", 0.1667, 0.1667, 0.123], ["C", 0.3333, 0.5, 0.123], ["C", 0.5, 0.8333, 0.123], ["C", 0.5, 0.3333, 0.123], ["C", 0.6667, 0.6667, 0.123], ["C", 0.8333, 0.0, 0.123], ["C", 0.6667, 0.1667, 0.123], ["C", 0.8333, 0.5, 0.123], ["C", 0.0, 0.8333, 0.123], ["C", 0.0, 0.3333, 0.123], ["Si", 0.1667, 0.6667, 0.1639], ["Si", 0.3333, 0.0, 0.1639], ["Si", 0.1667, 0.1667, 0.1639], ["Si", 0.3333, 0.5, 0.1639], ["Si", 0.5, 0.8333, 0.1639], ["Si", 0.5, 0.3333, 0.1639], ["Si", 0.6667, 0.6667, 0.1639], ["Si", 0.8333, 0.0, 0.1639], ["Si", 0.6667, 0.1667, 0.1639], ["Si", 0.8333, 0.5, 0.1639], ["Si", 0.0, 0.8333, 0.1639], ["Si", 0.0, 0.3333, 0.1639], ["C", 1.0, 0.5, 0.1775], ["C", 0.1667, 0.8333, 0.1775], ["C", 0.0, 0.0, 0.1775], ["C", 0.1667, 0.3333, 0.1775], ["C", 0.3333, 0.6667, 0.1775], ["C", 0.3333, 0.1667, 0.1775], ["C", 0.5, 0.5, 0.1775], ["C", 0.6667, 0.8333, 0.1775], ["C", 0.5, 1.0, 0.1775], ["C", 0.6667, 0.3333, 0.1775], ["C", 0.8333, 0.6667, 0.1775], ["C", 0.8333, 0.1667, 0.1775], ["Si", 1.0, 0.5, 0.2186], ["Si", 0.1667, 0.8333, 0.2186], ["Si", 0.0, 0.0, 0.2186], ["Si", 0.1667, 0.3333, 0.2186], ["Si", 0.3333, 0.6667, 0.2186], ["Si", 0.3333, 0.1667, 0.2186], ["Si", 0.5, 0.5, 0.2186], ["Si", 0.6667, 0.8333, 0.2186], ["Si", 0.5, 1.0, 0.2186], ["Si", 0.6667, 0.3333, 0.2186], ["Si", 0.8333, 0.6667, 0.2186], ["Si", 0.8333, 0.1667, 0.2186], ["C", 0.1667, 0.6667, 0.2323], ["C", 0.3333, 0.0, 0.2323], ["C", 0.1667, 0.1667, 0.2323], ["C", 0.3333, 0.5, 0.2323], ["C", 0.5, 0.8333, 0.2323], ["C", 0.5, 0.3333, 0.2323], ["C", 0.6667, 0.6667, 0.2323], ["C", 0.8333, 0.0, 0.2323], ["C", 0.6667, 0.1667, 0.2323], ["C", 0.8333, 0.5, 0.2323], ["C", 0.0, 0.8333, 0.2323], ["C", 0.0, 0.3333, 0.2323], ["H", 0.1667, 0.6667, 0.2555], ["H", 0.3333, 0.0, 0.2555], ["H", 0.1667, 0.1667, 0.2555], ["H", 0.3333, 0.5, 0.2555], ["H", 0.5, 0.8333, 0.2555], ["H", 0.5, 0.3333, 0.2555], ["H", 0.6667, 0.6667, 0.2555], ["H", 0.8333, 0.0, 0.2555], ["H", 0.6667, 0.1667, 0.2555], ["H", 0.8333, 0.5, 0.2555], ["H", 0.0, 0.8333, 0.2555], ["H", 0.0, 0.3333, 0.2555], ["La", 0.7042, 0.0679, 0.9306], ["La", 0.1182, 0.6646, 0.6641], ["O", 0.9221, 0.5896, 0.783], ["O", 0.1552, 0.0962, 0.6752], ["O", 0.8187, 0.3176, 0.9087], ["O", 0.9987, 0.7699, 0.6897], ["O", 0.8465, 0.6758, 0.6305], ["La", 0.9299, 0.8079, 0.8019], ["O", 0.0114, 0.0073, 0.964], ["O", 0.3442, 0.6558, 0.8321], ["O", 0.3128, 0.6445, 0.9632], ["O", 0.1703, 0.0149, 0.9154], ["O", 0.7022, 0.5356, 0.7173], ["O", 0.9062, 0.829, 0.7494], ["O", 0.4616, 0.3005, 0.6835], ["O", 0.6638, 0.3362, 0.6316], ["O", 0.867, 0.2182, 0.7915], ["O", 0.5635, 0.1421, 0.8315], ["La", 0.8032, 0.1467, 0.7422], ["La", 0.0652, 0.0765, 0.8691], ["O", 0.7162, 0.9968, 0.8725], ["La", 0.4525, 0.5223, 0.8009], ["La", 0.886, 0.2775, 0.8643], ["O", 0.4986, 0.9979, 0.9643], ["O", 0.8868, 0.0598, 0.7002], ["La", 0.3592, 0.0543, 0.6658], ["O", 0.9781, 0.5086, 0.9654], ["La", 0.0635, 0.4221, 0.9319], ["O", 0.2316, 0.4038, 0.6867], ["O", 0.4568, 0.4739, 0.8505], ["O", 0.6853, 0.7032, 0.8116], ["O", 0.4938, 0.3221, 0.7882], ["O", 0.2944, 0.1386, 0.8553], ["La", 0.1529, 0.6215, 0.8015], ["La", 0.486, 0.9324, 0.8626], ["O", 0.8949, 0.4781, 0.8402], ["O", 0.3483, 0.8335, 0.6892], ["O", 0.0919, 0.2879, 0.842], ["La", 0.3293, 0.0881, 0.8109], ["La", 0.6711, 0.7409, 0.7308], ["O", 0.3268, 0.1661, 0.9635], ["O", 0.33, 0.1769, 0.6284], ["La", 0.7305, 0.3464, 0.8006], ["O", 0.6796, 0.7386, 0.6819], ["La", 0.9841, 0.2814, 0.6673], ["Sc", 0.0171, 0.8392, 0.9419], ["Sc", 0.2939, 0.5152, 0.8669], ["O", 0.9216, 0.8274, 0.8559], ["La", 0.0892, 0.0382, 0.7252], ["La", 0.6754, 0.5053, 0.6645], ["La", 0.4784, 0.6243, 0.9348], ["O", 0.9991, 0.172, 0.9093], ["La", 0.93, 0.6003, 0.733], ["O", 0.9737, 0.6842, 0.9134], ["La", 0.5102, 0.3234, 0.7357], ["O", 0.0788, 0.2201, 0.7498], ["O", 0.4756, 0.0492, 0.9048], ["O", 0.2205, 0.6983, 0.7506], ["O", 0.7028, 0.8456, 0.6281], ["O", 0.0001, 0.4623, 0.7021], ["Sc", 0.1576, 0.1783, 0.9376], ["O", 0.2087, 0.4455, 0.7858], ["Sc", 0.3517, 0.0174, 0.9406], ["O", 0.4589, 0.5309, 0.7464], ["O", 0.321, 0.6653, 0.6315], ["O", 0.1567, 0.3141, 0.6297], ["La", 0.9182, 0.8954, 0.6597], ["O", 0.5295, 0.494, 0.9652], ["O", 0.1724, 0.332, 0.965], ["O", 0.1744, 0.8314, 0.8227], ["O", 0.5798, 0.9221, 0.7374], ["O", 0.0928, 0.0642, 0.803], ["O", 0.4867, 0.4924, 0.6323], ["O", 0.9951, 0.4815, 0.6314], ["O", 0.4952, 0.9912, 0.6321], ["O", 0.6483, 0.2993, 0.9656], ["La", 0.2188, 0.4705, 0.7335], ["La", 0.4621, 0.3157, 0.8842], ["O", 0.4539, 0.7058, 0.8875], ["O", 0.3346, 0.0477, 0.7316], ["O", 0.1145, 0.5124, 0.8826], ["La", 0.0375, 0.6835, 0.8684], ["La", 0.5224, 0.8052, 0.6592], ["La", 0.6672, 0.7201, 0.8636], ["O", 0.8573, 0.1891, 0.9652], ["O", 0.1814, 0.8497, 0.9643], ["O", 0.6378, 0.5557, 0.9001], ["O", 0.7169, 0.3049, 0.7481], ["La", 0.758, 0.4863, 0.936], ["O", 0.6571, 0.8385, 0.9618], ["O", 0.1656, 0.8544, 0.6314], ["O", 0.3001, 0.3714, 0.9049], ["Sc", 0.0626, 0.237, 0.7969], ["Sc", 0.3072, 0.3182, 0.6581], ["Sc", 0.3744, 0.8809, 0.7316], ["O", 0.841, 0.1469, 0.6303], ["O", 0.8462, 0.6912, 0.9656]]}, "definitions": "The barrier for holes is the channel's valence edge less the insulator's, and that for electrons is the insulator's conduction edge less the channel's. By our own rule, the glass's valence edge passes over one filled level for every 20 anions, which in oxides usually puts it 0.2 to 0.7 eV under the highest, and with nitrogen can put it further. Its conduction edge passes over up to as many empty levels that are spread over fewer than ten atoms.", "notes_on_the_results": {"known_limit": "Against 12 measured cases on GaN and SiC, ten of this method's conduction edges were within about 0.8 eV, as often high as low. MgO's was about 3 eV too low, and that of an oxide of Al and Ti 1.5 eV too high. So a change in the barrier for electrons between insulators was no better than predicting none. "}, "run_times": ["r²SCAN and HSE06 on the channel's crystal (8 atoms): 8 s on 16 vCPUs (Intel Xeon).", "melt, quench and vibrations of the glass with PET-MAD, 6 runs (100 atoms): 1,864 to 2,225 s each on 4 vCPUs (AMD EPYC).", "r²SCAN relaxation of the glass in the DFT code, 6 runs (100 atoms): 293 to 573 s each on 16 vCPUs (AMD EPYC, Intel Xeon).", "levels of the glass in the DFT code, once with HSE06 and twice with dielectric-dependent PBE0, 6 runs (100 atoms): 297 to 589 s each on 16 vCPUs (AMD EPYC, Intel Xeon).", "melt and quench of the insulator on the channel with PET-MAD, 10 runs (265 atoms): 746 to 1,531 s each on 16 vCPUs (AMD EPYC, Intel Xeon).", "r²SCAN relaxation of the stack in the DFT code, 10 runs (361 atoms): 221 to 709 s each on 16 vCPUs (AMD EPYC, Intel Xeon)."]}